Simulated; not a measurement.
{"formula": "Zr5Al2Sn", "space_group": "I4/mcm", "property": "relaxed structure and formation energy", "method": {"name": "r²SCAN", "program": "dft", "known_error": "On alloys and other crystals with few anions or none in our tests, it missed measured formation enthalpies by 0.05 eV per atom and volumes by 1.5% on average. Its competing phases and elements may have used any of our builds. Put on one zero, their energies agreed within 0.13 meV per atom in nine of ten, but about one magnetic run in fifty ended in another state."}, "notes": ["A learned potential took the relaxation's first steps, and DFT finished it. No distortion of lower symmetry was looked for, except any that an order of spins or orbitals brings, so the crystal may be unstable against one.", "The values with spin–orbit coupling rest on a further run, with no atom moved and the spins started along c. All the others leave it out.", "The hull is built from a list of measured and predicted phases of these elements, in the same method. Most of those were relaxed by a learned potential and then loosely by DFT, which in a few left the potential's cell as it was.", "In our tests the cohesive energies of 22 transition metals missed by 0.4 eV per atom on average, and a compound carries its elements' errors in proportion.", "The states at the Fermi level are averaged over about 0.1 eV.", "A label such as Zr1 counts that element's sites, in the structure's order.", "The formation energy is relative to ω-Zr (lower in r²SCAN than its usual form), fcc Al and grey Sn.", "Our list of phases has no other structure of this formula, so none was compared.", "r²SCAN puts grey tin, the reference for Sn, about 0.1 eV per atom too far below white tin, the metal (against the real difference in Mehl et al., arXiv:2010.07168). So a metal's formation energy can be about 0.1 eV too high for each Sn atom, as our fit to measured intermetallics also finds, with a wide scatter. That changes its energy above the hull only where elemental Sn is a competing phase.", "r²SCAN can give a metal moments that are too large, or that the real one lacks, and can choose the wrong order."], "caution": "Some of these results are doubtful; see the notes after them.", "values": {"formation_energy_eV_per_atom": -0.471, "energy_above_hull_meV_per_atom": 50, "cohesive_energy_eV_per_atom": 5.33, "band_gap_eV": 0.0, "states_at_fermi_level_per_eV_per_atom": 0.72, "unenhanced_sommerfeld_coefficient_mJ_per_K2_per_mol_of_atoms": 1.71, "density_g_per_cm3": 6.08, "volume_Å3_per_atom": 21.46, "magnetic_order": "ferromagnetic", "kind_of_order_is_decided_in_this_method": false, "net_moment_μB_per_formula_unit": 1.06, "formation_energy_with_spin_orbit_eV_per_atom": -0.473, "band_gap_with_spin_orbit_eV": 0.0, "states_at_fermi_level_with_spin_orbit_per_eV_per_atom": 0.73, "dimensions_of_bonding": 3, "is_polar": false, "nearest_neighbours_Å": {"Al–Al": 2.77, "Zr–Al": 2.88, "Zr–Sn": 3.05}, "neighbours": {"Zr1": "4 Al at 2.90 Å, 2 Sn at 3.12 Å and 8 Zr at 3.36 Å", "Zr2": "3 Al (1 at 2.88 and 2 at 2.89 Å), 2 Sn at 3.05 Å and 6 Zr at 3.10 to 3.43 Å", "Al": "1 Al at 2.77 Å and 8 Zr (2 at 2.88, 4 at 2.89 and 2 at 2.90 Å)", "Sn": "10 Zr (8 at 3.05 and 2 at 3.12 Å)"}, "lowest_mixture_of_other_formulas": [{"formula": "Zr5AlSn2", "space_group": "I4/mcm", "share_of_atoms": 0.5, "formation_energy_eV_per_atom": -0.593, "structure_is_by_analogy": true}, {"formula": "Zr4Al3", "space_group": "P6/mmm", "share_of_atoms": 0.35, "formation_energy_eV_per_atom": -0.512, "structure_is_from": "the Materials Project"}, {"formula": "Zr3Al", "space_group": "Pm-3m", "share_of_atoms": 0.15, "formation_energy_eV_per_atom": -0.309, "structure_is_from": "the Materials Project"}], "energy_above_that_mixture_meV_per_atom": 50}, "structure": {"cell": {"a": 7.416, "c": 12.484}, "sites": [["Zr", "4c", 0, 0, 0], ["Zr", "16l", 0.1606, 0.6606, 0.1512], ["Al", "8h", 0.3678, 0.8678, 0], ["Sn", "4a", 0, 0, 0.25]], "relaxed_in": "r²SCAN", "before_relaxation": {"source": "a calculated one from the Alexandria database", "space_group": "I4/mcm", "cell": {"a": 7.393, "c": 12.548}, "sites": [["Zr", "4c", 0, 0, 0], ["Zr", "16l", 0.1583, 0.6583, 0.1524], ["Al", "8h", 0.3665, 0.8665, 0], ["Sn", "4a", 0, 0, 0.25]]}}, "notes_on_the_results": {"notes": ["The magnetic order is undecided, since the lowest states are too close to rank with confidence.", "In its magnetic order, a distortion strains the crystal by up to 0.3% and shifts atoms by up to 0.09 Å, which is averaged out in the structure that is given."]}, "run_times": {"relaxation_and_ground_state": ["The learned potential PET-MAD, first guess at the structure, which DFT may not use (16 atoms): 16 s on 4 vCPUs (AMD EPYC).", "r²SCAN single point, 8 runs (16 atoms): from 12 s (5×5×5 k-mesh, light settings) to 39 s (5×5×5 k-mesh, spin-polarised, light settings) on 4 vCPUs (AMD EPYC), summing to 3.2 min.", "r²SCAN single point, 64 runs (spin-polarised): from 10 s (16 atoms, 5×5×5 k-mesh, light settings) to 98 s (32 atoms, 128 k-points) on 16 vCPUs (AMD EPYC), summing to 34 min.", "r²SCAN relaxation, 7 runs: from 10 s (16 atoms, 5×5×5 k-mesh, 6 steps) to 4.8 min (16 atoms, 256 k-points, spin-polarised, 10 steps) on 16 vCPUs (AMD EPYC), summing to 12 min.", "r²SCAN single point (16 atoms, 5×5×5 k-mesh, spin-polarised, light settings): 2.5 min on 16 vCPUs (AMD EPYC).", "r²SCAN single point with band energies (16 atoms, 256 k-points, bands at 172 k-points, spin-polarised): 84 s on 16 vCPUs (AMD EPYC).", "r²SCAN single point with density of states (16 atoms, 60 k-points, 480-point k-mesh for the density of states, spin-polarised): 36 s on 16 vCPUs (AMD EPYC).", "r²SCAN+SOC single point with density of states (16 atoms, 60 k-points, 480-point k-mesh for the density of states): 1.8 min on 16 vCPUs (AMD EPYC).", "Together these used 14 vCPU-hours."]}}